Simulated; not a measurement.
{"formula": "Na2CS3", "space_group": "C2/c", "property": "band gap under pressure", "method": {"name": "r²SCAN, from cells of slightly less and more volume with the shape and atoms relaxed, at 0 K", "program": "dft", "known_error": "In our tests of r²SCAN on nine mostly stiff crystals without moments, the gap's dE/d ln V was on average 1.0 eV from the measured one and its dE/dP 7 meV per GPa, though a soft crystal's error per GPa can be many times that."}, "notes": ["The remaining notes are on the crystal's structure and ground state.", "The gap in r²SCAN is typically 20 to 30% too narrow, by our tests."], "caution": "Some of these results are doubtful; see the notes after them.", "structure": {"cell": {"a": 10.006, "b": 6.329, "c": 8.511, "beta": 107.14}, "sites": [["Na", "8f", 0.1293, 0.2013, 0.108], ["C", "4e", 0, 0.5886, 0.25], ["S", "4e", 0, 0.8607, 0.25], ["S", "8f", 0.132, 0.4512, 0.3873]], "relaxed_in": "r²SCAN", "starting_structure": "a calculated one from the Materials Project"}, "values": {"gap_slope_with_pressure_meV_per_GPa": -81.6, "gap_slope_with_log_volume_eV": 1.43, "least_direct_gap_slope_with_log_volume_eV": 0.72, "hydrostatic_bulk_modulus_GPa": 17.5}, "ground_state": {"method": "r²SCAN", "program": "dft", "energy_above_hull_meV_per_atom": 98, "band_gap_eV": 1.47, "magnetic_order": "none"}, "notes_on_the_results": {"notes": ["With 2% less and more volume (steps of 0.02 in ln V), and the shape and atoms relaxed, the pressure changes by +0.37 and −0.33 GPa, which is a bulk modulus of 17.5 GPa. Each 1% of volume changes a by 0.35%, b by 0.30% and c by 0.29%, and the angles too.", "The r²SCAN gap changes by −29 meV when squeezed and by +28 meV when stretched, so dE/d ln V is 1.43 eV and dE/dP is −81.6 meV per GPa.", "The least direct gap changes by −15 meV when squeezed and by +13 meV when stretched, so its dE/d ln V is 0.72 eV and its dE/dP is −40.8 meV per GPa.", "A slope of under 1 eV in the volume is within the method's error, so even its sign is unsure."]}, "run_times": {"this_property": ["r²SCAN relaxation in a fixed cell, 7 runs (12 atoms, 180 k-points): from 8 s (2 steps) to 16 s (5 steps) on 16 vCPUs (AMD EPYC), summing to 81 s.", "r²SCAN single point with band energies (12 atoms, 48 k-points, bands at 61 k-points): 6 s on 16 vCPUs (AMD EPYC).", "r²SCAN single point with band energies, 2 runs (12 atoms, bands at 61 k-points): 12 s (36 k-points) and 13 s (42 k-points) on 4 vCPUs (AMD EPYC).", "Together these used 25 vCPU-minutes."]}}